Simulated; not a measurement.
{"formula": "C10H13NO5Rh", "space_group": "P-1", "property": "effective masses", "method": {"name": "r²SCAN+rVV10 without spin–orbit coupling or phonons, as the bare bands' conductivity masses, averaged over each edge's carriers at 300 K", "program": "The DFT code and BoltzTraP2 26.3.1"}, "notes": ["A carrier's mass is the harmonic mean over directions.", "The distance to the next band is the least at one k-point, among the states within 0.1 eV of the edge.", "A density-of-states mass gives the effective density of states at 300 K, and can lie under the conductivity mass where a band isn't parabolic.", "Values are capped at 50 mₑ. A heavier mass is only rough, and the interpolation's noise can make it far too light.", "Coordinates of k are in the reciprocal axes of the conventional cell.", "The remaining notes are on the crystal's structure and ground state.", "In a crystal of molecules, the gap in r²SCAN+rVV10 was typically 35 to 45% narrower than by G₀W₀ in our tests."], "values": {"electron_mass_mₑ": 7.0, "electron_masses_by_direction_mₑ": {"at 26° from the normal to the bc plane": 3.4, "along [1−1−1]": 12, "at 18° from [01−1]": 20}, "electron_density_of_states_mass_mₑ": 7.7, "effective_density_of_conduction_states_at_300_K_per_cm3": 5.4e+20, "conduction_bottom_at": "zone-boundary point k = (0.5, 0, 0)", "distance_to_the_next_conduction_band_eV": 0.01, "hole_mass_mₑ": "over 50", "hole_masses_by_direction_mₑ": {"at 12° from [101]": "over 50", "at 18° from the normal to the ac plane": "over 50", "at 15° from [1−1−1]": "over 50"}, "hole_density_of_states_mass_mₑ": 29, "effective_density_of_valence_states_at_300_K_per_cm3": 3.8e+21, "valence_top_at": "zone-boundary point k = (0, 0.5, 0)", "distance_to_the_next_valence_band_eV": 0.02}, "structure": {"cell": {"a": 6.991, "b": 8.041, "c": 10.454, "alpha": 91.21, "beta": 96.49, "gamma": 115.01}, "sites": [["N", "2i", 0.1316, 0.3906, 0.23], ["H", "2i", 0.0413, 1.0118, 0.3741], ["H", "2i", 0.018, 0.8706, 0.0493], ["H", "2i", 0.0322, 0.4844, 0.6882], ["H", "2i", 0.0916, 0.8359, 0.3043], ["H", "2i", 0.0977, 0.0957, 0.7796], ["H", "2i", 0.2459, 0.9405, 0.54], ["H", "2i", 0.2722, 0.2535, 0.1344], ["H", "2i", 0.3307, 0.5864, 0.8716], ["H", "2i", 0.3043, 0.7537, 0.1763], ["H", "2i", 0.2793, 0.8903, 0.7031], ["H", "2i", 0.427, 0.9605, 0.102], ["H", "2i", 0.4258, 0.2849, 0.8485], ["H", "2i", 0.5016, 0.0445, 0.6363], ["Rh", "2i", 0.3736, 0.4648, 0.4039], ["C", "2i", 0.0266, 0.7828, 0.9723], ["C", "2i", 0.0342, 0.5665, 0.7726], ["C", "2i", 0.0327, 0.1181, 0.6855], ["C", "2i", 0.1355, 0.2851, 0.1301], ["C", "2i", 0.2004, 0.625, 0.8737], ["C", "2i", 0.1988, 0.7376, 0.9761], ["C", "2i", 0.2033, 0.2597, 0.6206], ["C", "2i", 0.3533, 0.9201, 0.6148], ["C", "2i", 0.3726, 0.8104, 0.0888], ["C", "2i", 0.4008, 0.7635, 0.5738], ["O", "2i", 0.1538, 0.2823, 0.5045], ["O", "2i", 0.3021, 0.6709, 0.468], ["O", "2i", 0.3868, 0.3487, 0.6861], ["O", "2i", 0.4602, 0.2634, 0.3517], ["O", "2i", 0.4558, 0.233, 0.9276]], "relaxed_in": "r²SCAN+rVV10", "starting_structure": "a measured one from the Crystallography Open Database"}, "ground_state": {"method": "r²SCAN+rVV10", "program": "dft", "energy_above_hull_meV_per_atom": 171, "magnetic_order": "none"}, "notes_on_the_results": {"notes": ["The valence band comes within 0.02 eV of its top at the zone-boundary point k = (0.5, 0, 0) too.", "Holes, whose edge lies at the zone-boundary point k = (0, 0.5, 0): 90 mₑ at 12° from [101], 1000 at 18° from the normal to the ac plane and 1700 at 15° from [1−1−1], with a harmonic mean of 240. Their band comes within 0.02 eV of that edge at the zone-boundary point k = (0.5, 0, 0), where the gap counts as direct. Their density-of-states mass, with all bands and valleys, is 28.6 mₑ. At the edge's own wavevector, the next band lies 0.04 eV lower. Among the states within 0.1 eV of the edge, that vertical distance falls to about 0.02 eV.", "The remaining notes are on the crystal's structure and ground state.", "Its volume ends 8% smaller than in the measured structure from which it began. The calculation leaves out thermal and zero-point expansion."], "on_the_method": {"known_error": "We have no test on crystals of molecules or on bands as narrow as its electrons' and holes', whose masses depend strongly on the functional, and whose real carriers often hop as small polarons."}}, "run_times": {"this_property": ["r²SCAN+rVV10 single point with band energies, 5 runs (60 atoms, 18 k-points): from 12 s (bands at 2 k-points) to 86 s (bands at 320 k-points) on 16 vCPUs (Intel Xeon), summing to 4.0 min.", "BoltzTraP2, band interpolation and Boltzmann transport (60 atoms, 7 bands, 324 irreducible k-points): 3 s on 4 vCPUs (Intel Xeon).", "Together these used 64 vCPU-minutes."]}}